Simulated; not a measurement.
{"fragment": "HCO", "formula": "CHO", "covered_by": "I*, 6 in the cell, or 5.3 a nm²", "face": "Mo(110)", "about": "Part of a network of reactions for the thermal atomic layer deposition of Mo on itself. The slab was cut from the crystal at rev-vdW-DF2's lattice (a = 3.149 Å), and is 6.7 Å thick, with its lowest 50% of atoms held. In rev-vdW-DF2's tests of this slab with Cl, CO and an adatom, a finer k-mesh than the energies' moved an energy of adsorption by up to 0.03 eV (1.5%), a wider cell (where the site was the same) by 0.02 eV (0.8%), and more held layers by 0.02 eV (0.9%), where the percentages are of those energies' mean size. ", "method": "Plane-wave PAW DFT in our DFT code. rev-vdW-DF2 made the structures and vibrations, from starts that learned potentials proposed, and r²SCAN+rVV10, optB88-vdW and RPBE are single points on those structures. optB88-vdW is close kin to rev-vdW-DF2, so their agreement shows little. RPBE has no dispersion, so it binds large fragments too weakly, to the slab and to each other. A star marks what is adsorbed. Energies are electronic, with no zero-point energy unless they say so. PET-MAD ran with D3 dispersion. The slab is Mo64, with its lowest 32 atoms held, in a cell of 1.12 nm² by 22.5 Å, with a dipole correction. Its k-mesh is 2×2 shifted for structures and 3×3 for energies, which are extrapolated from a Gaussian smearing of 0.2 eV. Each energy had a search for lower electronic states. rev-vdW-DF2's also tested for a magnet, and the other methods have spin only where it found one. In a bond or a structure the slab's atoms are marked (s) and the layer's (l), and z is from the slab's highest atom under the layer alone. Atoms count as bonded within 1.22 times the sum of their covalent radii plus 0.1 Å, and hollows of different stacking aren't told apart. Wavenumbers are with the slab held still, so by the reduced mass the stretch of a bond to one of its atoms is too low, by up to about half where that atom is much the lighter. The layer is held still too, so the stretch of a heavy atom's bond to one of its light atoms can be several times too low. The layer's copies are spectators, and whatever the equation names is added to them. Every structure has that same count, which stay whole on the slab but are arranged anew, and its energy is taken against the layer alone, as its own search arranged it, which needn't be the lowest way. What is added can squeeze the spectators into the rest of a small cell, which can cost more than on a wide face at this coverage. Only a metal atom that is added, bare or in a complex, may bond to spectators, and not if one of its ligands is their like. Any other bond to one counts as another species, and so as another step. Whether such a layer would form, or last at a process's temperature, isn't tested here.", "the_layer_alone_in_rev-vdW-DF2": {"copies_by_their_bonds": {"I to 3 Mo": 6}}, "known_errors": ["Against 9 binding energies of H, O and small molecules on Ru, Rh and Ir, derived from measurements, the mean absolute error was 0.33 eV (29% of the mean size) in rev-vdW-DF2, 0.49 (43%) in r²SCAN+rVV10, 0.33 (29%) in optB88-vdW and 0.29 (25%) in RPBE. In rev-vdW-DF2, all of them were too strong. RPBE's error is mostly that of NH₃ and two alkanes, which it binds too weakly or not at all. In rev-vdW-DF2, 7 differences between them of over 0.2 eV (0.61 on average) were 25% off, and 100% had the right sign. So rev-vdW-DF2 missed our pass mark (0.2 eV and 25%, with differences under 50% off and 85% right in sign). Trends between faces are barely tested. No measured case had a halogen, a precursor or a large ligand, or was on Mo or a compound.", "That check is of clean faces. Among spectators only two values were checked, water's binding among O on Ru and CO's barrier to burning among O on Rh (with 0.44 of a layer, against the measured 0.5), and the mean absolute error was 0.18 eV (20% of the mean size) in rev-vdW-DF2, 0.33 (37%) in r²SCAN+rVV10, 0.18 (21%) in optB88-vdW and 0.27 (30%) in RPBE. These are too few for a pass.", "A lower arrangement may exist. A fragment that is no step's reactant has seldom had such a start.", "Of 161 random states and tops on covered faces, a search twice as long from another seed found one lower by over 0.1 eV for 29 (18%), by 1.12 eV at most, and only a higher one for 25. It found one for 1 of the 2 that had none.", "In 14 random cases with no spin in the narrower cells, VASP's r²SCAN+rVV10 gave the saddles' heights over their two ends within 0.008 eV of this program's on average (1.0% of their mean size), and 0.04 eV at worst."], "search": "The learned potential PET-MAD relaxed 72 starts, and then 32 changes to the lowest. Some were set aside, as it bonded to a spectator (15 starts); it broke up (2 starts). Another learned potential relaxed the lowest again. DFT relaxed 5 of the proposed structures.", "reaction": "CH4(g) + H2O(g) → HCO* + 2.5 H2(g)", "its_energy_eV": {"covered": {"rev-vdW-DF2": 0.86, "r²SCAN+rVV10": 0.93, "optB88-vdW": 0.88, "RPBE": 1.85, "range": "0.99 eV, 88% of their mean size (0.07 eV without RPBE)", "signs": "agree"}, "clean": {"rev-vdW-DF2": 0.19, "r²SCAN+rVV10": 0.25, "optB88-vdW": 0.16, "RPBE": 0.96}}, "rise_from_the_clean_face_eV": {"rev-vdW-DF2": 0.67, "r²SCAN+rVV10": 0.68, "optB88-vdW": 0.73, "RPBE": 0.89, "range": "0.22 eV, 30% of their mean size (0.06 eV without RPBE)", "signs": "agree"}, "in_rev-vdW-DF2": {"bonded": "C to 3 Mo; O to 2 Mo", "bonded_on_the_clean_face": "C to 3 Mo; O to 2 Mo", "bonds_to_the_slab_Å": {"C1–Mo(s)": [2.1, 2.37, 2.43], "O3–Mo(s)": [2.06, 2.12]}, "own_bonds_Å": {"C1–H2": 1.1, "C1–O3": 1.42}, "bader_charge_e": -1.17, "bader_charges_e": {"C1": -0.16, "H2": 0.05, "O3": -1.05}, "work_function_eV": {"the_layer_alone": 4.17, "with_it": 4.15}, "wavenumbers_cm-1": "197 307 388 448 506 693 878 1196 2963", "to_the_nearest_spectators_Å": ["H2–I(l) 3.00", "O3–I(l) 3.23", "O3–I(l) 3.43"], "structure_Å": "C1 0.00 0.00 1.49; H2 0.37 -0.30 2.48; O3 -0.48 1.34 1.55; Mo(s) -0.99 -1.04 -0.05; Mo(s) 1.67 -0.87 -0.04; Mo(s) 0.90 1.66 0.06; Mo(s) -1.91 1.66 0.02; I(l) 3.05 -1.64 2.28; I(l) -3.60 0.96 2.29; I(l) 2.61 2.61 2.29"}, "run_times": ["a search for a fragment's layers with the learned potential PET-MAD (74 atoms): 528 s on 16 vCPUs (AMD EPYC).", "anneals by molecular dynamics, and relaxations with a learned potential, and not DFT (70 atoms): 91 s on one shared H100.", "relaxations with a learned potential, and not DFT, 2 runs (70 to 73 atoms): 1 s each on one shared H100.", "rev-vdW-DF2 relaxation of a slab in our DFT code, 9 runs (70 to 73 atoms): 46 to 262 s each on 16 vCPUs (AMD EPYC, Intel Xeon).", "rev-vdW-DF2 single point on a slab in our DFT code, with a search for lower electronic states, 4 runs (70 to 73 atoms): 26 to 666 s each on 16 vCPUs (AMD EPYC, Intel Xeon).", "a search for a fragment's poses with the learned potential PET-MAD (67 atoms): 72 s on 16 vCPUs (AMD EPYC).", "a search for a fragment's poses among spectators with the learned potential PET-MAD (73 atoms): 320 s on 16 vCPUs (Intel Xeon).", "r²SCAN+rVV10 single point on a slab in our DFT code, with a search for lower electronic states, 2 runs (70 to 73 atoms): 207 to 263 s each on 16 vCPUs (AMD EPYC, Intel Xeon).", "optB88-vdW single point on a slab in our DFT code, with a search for lower electronic states, 2 runs (70 to 73 atoms): 42 to 91 s each on 16 vCPUs (AMD EPYC, Intel Xeon).", "RPBE single point on a slab in our DFT code, with a search for lower electronic states, 2 runs (70 to 73 atoms): 35 to 136 s each on 16 vCPUs (AMD EPYC, Intel Xeon).", "rev-vdW-DF2 force constants of an adsorbate by finite differences in our DFT code (73 atoms): 354 s on 16 vCPUs (Intel Xeon)."]}